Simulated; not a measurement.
{"formula": "Mg4Rh5Ir", "space_group": "P4/mmm", "property": "electric field gradients and quadrupole couplings", "method": {"name": "r²SCAN", "program": "dft", "known_error": "These runs use the DFT code's usual PAW data, as the ground state did."}, "notes": ["The gradients are for atoms at rest. Vzz is the tensor's principal value of largest size. A coupling is the size of eQVzz/h, for the isotope's tabulated quadrupole moment Q (Stone, IAEA, INDC(NDS)-0833, 2021). A site's number counts its element's sites in the structure's order.", "Spin–orbit coupling is left out, which can move the gradients at and beside Ir. In our tests it moved some heavy elements' by next to nothing, and Bi's in Bi₂Se₃ by over half.", "The gradients are those of the magnetic state, whose order, uneven filling of the orbitals or slight distortion can give a site a gradient or an asymmetry that the structure's symmetry forbids. Where it makes a site's atoms differ, the largest is given. An NQR line leaves out the hyperfine field of that order, which would split it.", "The remaining notes are on the crystal's structure and ground state.", "The magnetic orders were compared without spin–orbit coupling, which is strong on Ir, and can change which is lowest.", "r²SCAN can give a metal moments that are too large, or that the real one lacks, and can choose the wrong order."], "caution": "Some of these results are doubtful; see the notes after them.", "structure": {"cell": {"a": 3.038, "c": 15.823}, "sites": [["Mg", "2g", 0, 0, 0.0982], ["Mg", "2g", 0, 0, 0.2948], ["Rh", "1c", 0.5, 0.5, 0], ["Rh", "2h", 0.5, 0.5, 0.1967], ["Rh", "2h", 0.5, 0.5, 0.4002], ["Ir", "1b", 0, 0, 0.5]], "relaxed_in": "r²SCAN", "starting_structure": "a calculated one from the Alexandria database"}, "values": {"sites": {"Mg1": {"Vzz_1e21_V_per_m2": 0.01}, "Mg2": {"Vzz_1e21_V_per_m2": 0.02}, "Rh1": {"Vzz_1e21_V_per_m2": 1.49, "asymmetry": 0.0}, "Rh2": {"Vzz_1e21_V_per_m2": 2.68, "asymmetry": 0.0}, "Rh3": {"Vzz_1e21_V_per_m2": -1.41, "asymmetry": 0.0}, "Ir": {"Vzz_1e21_V_per_m2": -12.8, "asymmetry": 0.0, "Vzz_axis": "along c", "isotope": "191Ir", "quadrupole_coupling_size_MHz": 252, "highest_NQR_line_MHz": 126}}}, "ground_state": {"method": "r²SCAN", "program": "dft", "energy_above_hull_meV_per_atom": 92, "magnetic_order": "antiferromagnetic"}, "notes_on_the_results": {"notes": ["By Löwdin's projections in the DFT code, Ir's d orbitals hold 7.85 electrons, and dxy + dx²−y² − (dxz + dyz)/2 − dz² is −0.11, with z along the axis of Vzz. These counts move charge from anions to cations, so they compare only between sites with like neighbours, and to about 0.03 electron. A positive imbalance makes Vzz more positive, but uneven p orbitals, which aren't counted, often outweigh it.", "The gradient at Ir is less sure than the known error says.", "At Mg1, Mg2, Rh1, Rh2 and Rh3, a coarser mesh of k-points may change the gradient by up to a quarter, or by 0.04 × 10²¹ V/m² where it is small.", "At Mg1 the asymmetry comes out as 0.00, and 25Mg's coupling and highest NQR line as 0.027 and 0.008 MHz. Only Vzz is given as a value, and it shows only that the gradient is near zero, since in a metal so small a one may be mostly the k-mesh's noise.", "At Mg2 the asymmetry comes out as 0.00, and 25Mg's coupling and highest NQR line as 0.096 and 0.029 MHz. Only Vzz is given as a value, and it shows only that the gradient is near zero, since in a metal so small a one may be mostly the k-mesh's noise."]}, "run_times": {"this_property": ["r²SCAN single point with electric field gradients (20 atoms, 648 k-points, spin-polarised): 2.1 min on 16 vCPUs (Intel Xeon).", "r²SCAN single point with electric field gradients on a coarser k-mesh as a check (20 atoms, 288 k-points, spin-polarised): 3.9 min on 4 vCPUs (Intel Xeon).", "r²SCAN single point (20 atoms, 288 k-points, spin-polarised): 49 s on 16 vCPUs (Intel Xeon).", "Together these used 62 vCPU-minutes."]}}